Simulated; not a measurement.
{"formula": "C22H18N4O4", "space_group": "P-1", "property": "effective masses", "method": {"name": "r²SCAN+rVV10 without spin–orbit coupling or phonons, as the bare bands' conductivity masses, averaged over each edge's carriers at 300 K", "program": "The DFT code and BoltzTraP2 26.3.1"}, "notes": ["A carrier's mass is the harmonic mean over directions.", "The distance to the next band is the least at one k-point, among the states within 0.1 eV of the edge.", "A density-of-states mass gives the effective density of states at 300 K, and can lie under the conductivity mass where a band isn't parabolic.", "Values are capped at 50 mₑ. A heavier mass is only rough, and the interpolation's noise can make it far too light.", "Coordinates of k are in the reciprocal axes of the conventional cell."], "caution": "Some of these results are doubtful; see the notes after them.", "values": {"electron_mass_mₑ": 3.0, "electron_masses_by_direction_mₑ": {"at 16° from a": 1.8, "at 18° from b": 2.9, "at 2° from the normal to the ab plane": 10}, "electron_density_of_states_mass_mₑ": 2.8, "effective_density_of_conduction_states_at_300_K_per_cm3": 1.2e+20, "conduction_bottom_at": "zone-boundary point k = (0, 0.5, 0)", "distance_to_the_next_conduction_band_eV": 0.41, "hole_mass_mₑ": 48, "hole_masses_by_direction_mₑ": {"at 13° from c": 31, "at 13° from [110]": 38, "at 21° from [1−11]": "over 50"}, "hole_density_of_states_mass_mₑ": 18, "effective_density_of_valence_states_at_300_K_per_cm3": 2e+21, "valence_top_at": "near k = (−0.13, 0.24, 0.14)", "distance_to_the_next_valence_band_eV": 0.26}, "structure": {"cell": {"a": 6.863, "b": 7.691, "c": 8.407, "alpha": 74.02, "beta": 86.19, "gamma": 88.19}, "sites": [["C", "2i", 0.0373, 0.0617, 0.3762], ["C", "2i", 0.0733, 0.1003, 0.5338], ["C", "2i", 0.2024, 0.549, 0.2561], ["C", "2i", 0.2526, 0.7298, 0.2248], ["C", "2i", 0.2706, 0.555, 0.9749], ["C", "2i", 0.2739, 0.4625, 0.8489], ["C", "2i", 0.3136, 0.8236, 0.0666], ["C", "2i", 0.3282, 0.7389, 0.9371], ["C", "2i", 0.3422, 0.5596, 0.6898], ["C", "2i", 0.3973, 0.8291, 0.775], ["C", "2i", 0.404, 0.7385, 0.6547], ["H", "2i", 0.1563, 0.4632, 0.3778], ["H", "2i", 0.145, 0.2256, 0.9887], ["H", "2i", 0.168, 0.3309, 0.1705], ["H", "2i", 0.1934, 0.2426, 0.7806], ["H", "2i", 0.2402, 0.7932, 0.3248], ["H", "2i", 0.3483, 0.9657, 0.0384], ["H", "2i", 0.3474, 0.4906, 0.5931], ["H", "2i", 0.44, 0.9692, 0.7475], ["H", "2i", 0.4616, 0.805, 0.5302], ["O", "2i", 0.0836, 0.134, 0.2262], ["O", "2i", 0.1604, 0.2206, 0.5732], ["N", "2i", 0.2104, 0.4692, 0.1346], ["N", "2i", 0.2201, 0.2871, 0.8813]], "relaxed_in": "r²SCAN+rVV10", "starting_structure": "a measured one from the Crystallography Open Database"}, "ground_state": {"method": "r²SCAN+rVV10", "program": "dft", "energy_above_hull_meV_per_atom": 213, "magnetic_order": "none"}, "notes_on_the_results": {"notes": ["Holes, whose edge lies at a point near k = (−0.13, 0.24, 0.14): 31.3 mₑ at 13° from c, 37.5 at 13° from [110] and 220 at 21° from [1−11], with a harmonic mean of 47.6. Their density-of-states mass, with all bands and valleys, is 18.5 mₑ. At the edge's own wavevector, the next band lies 0.39 eV lower. Among the states within 0.1 eV of the edge, that vertical distance falls to about 0.26 eV.", "HSE06 puts the valence top at zone-boundary point k = (0.5, 0, 0), so the holes' masses may differ from these.", "The gap of these bands, 1.37 eV, is well under HSE06's with spin–orbit coupling, 2.33, so their edges may be other states than the real ones, or have other shapes.", "The remaining notes are on the crystal's structure and ground state.", "Its volume ends 6% smaller than in the measured structure from which it began. The calculation leaves out thermal and zero-point expansion.", "In our tests on crystals of molecules, so narrow a gap in r²SCAN+rVV10 was typically 25 to 40% narrower than HSE06's, which may itself be too narrow."], "on_the_method": {"known_error": "We have no test on crystals of molecules or on bands as narrow as its electrons' and holes', whose masses depend strongly on the functional, and whose real carriers often hop as small polarons."}}, "run_times": {"this_property": ["r²SCAN+rVV10 single point with band energies, 5 runs (48 atoms, 24 k-points): from 6 s (bands at 1 k-point) to 30 s (bands at 320 k-points) on 16 vCPUs (AMD EPYC), summing to 1.7 min.", "BoltzTraP2, band interpolation and Boltzmann transport (48 atoms, 5 bands, 335 irreducible k-points): 4 s on 4 vCPUs (AMD EPYC).", "Together these used 27 vCPU-minutes."]}}